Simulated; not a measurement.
{"formula": "KFeF3", "space_group": "Cmmm", "property": "band gap", "method": {"name": "HSE06, without phonons or spin–orbit coupling", "program": "dft", "known_error": "In our tests on 44 magnetic insulators of 3d metals, HSE06 missed the measured gap, mostly an edge of absorption, by 0.7 eV on average, and was usually too wide."}, "notes": ["Whether the gap is direct is judged in the zone of the magnetic cell, which is twice as large as the crystal's primitive cell and folds its bands.", "Excitations within a partly filled d shell can absorb light far below this gap.", "The remaining notes are on the crystal's structure and ground state.", "r²SCAN+U can choose the wrong magnetic order, or give one to a crystal that really has none.", "With a U, an order of the d orbitals can distort a crystal far more than it really does."], "values": {"band_gap_eV": 3.85, "gap_type": "indirect, but nearly direct", "least_direct_gap_eV": 3.87, "sizes_of_the_largest_moments_within_atomic_spheres_μB": {"Fe": 3.47}}, "measured": ["Measured on KFeF3 (perovskite, Pm-3m): ordered moment 4.4 μB (for Fe, neutron diffraction)."], "structure": {"cell": {"a": 5.673, "b": 5.9, "c": 4.172}, "sites": [["K", "2a", 0, 0, 0], ["Fe", "2c", 0.5, 0, 0.5], ["F", "2b", 0.5, 0, 0], ["F", "4f", 0.25, 0.25, 0.5]], "relaxed_in": "r²SCAN+U (U = 2.5 eV on Fe)", "starting_structure": "a measured one from the Crystallography Open Database"}, "ground_state": {"method": "r²SCAN+U", "program": "dft", "energy_above_hull_meV_per_atom": 0, "band_gap_eV": 3.23, "magnetic_order": "antiferromagnetic"}, "notes_on_the_results": {"notes": ["The remaining notes are on the crystal's structure and ground state.", "The crystal's relaxation began in space group Pm-3m with 5 atoms in the primitive cell, and didn't keep that symmetry."]}, "run_times": {"this_property": ["HSE06 single point with band energies (10 atoms, 48 k-points, bands at 3 k-points, spin-polarised): 18 s on 16 vCPUs (AMD EPYC)."]}}